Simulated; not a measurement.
{"formula": "SbSeI", "space_group": "Pnma", "property": "the electronic and static permittivities, Born charges and optical vibrations at Γ", "method": {"name": "the dielectric response, starting from the crystal as relaxed in PBE0", "program": "our DFT code", "run_in": "PBE0", "by_quantity": ["birefringence: PBE0, of the electrons alone, at long wavelengths; in size", "refractive index: PBE0, of the electrons alone, at long wavelengths"], "in_general": "Perturbation theory gives the electronic permittivity and, except in most magnets, the Born charges. Where it can't take the ground state's functional, another stands in. Harmonic vibrations give the ions' part. Against measurements, r²SCAN's electronic permittivity was typically 5% off (HSE06's 2%), at worst 31% high or 66% low, and the top frequency 3%. Across 120 crystals, r²SCAN's static permittivity was typically 4% off below 20, and 21% above. Our DFT code gives the electrons' response and force constants. A repeat uses VASP. Our own scripts take slopes where runs give only forces or Berry phases, impose symmetry and sum rules, find the modes, and apply Gonze and Lee's formulas.", "caveats": ["Our DFT code calculated the response to a field and the vibrations at Γ by perturbation theory in PBE0, for the relaxed crystal. The force constants come from a coarser k-mesh than usual, and are corrected by the change that r²SCAN shows between the two. The field's k-mesh was a little too coarse. So the response is corrected by two thirds of the change that r²SCAN shows from that mesh to a converged one, since HSE06's electronic permittivity changed by about that share in our tests.", "Those differ slightly, which adds to the error of any difference between the runs, and can by itself fail a check."]}, "caution": "Some of these results are doubtful; see the notes after them.", "values": {"electronic_permittivity": 7.95, "static_permittivity": null, "refractive_index": 2.819, "birefringence": 1.007, "lowest_optical_vibration_at_Γ_in_cm⁻¹": -19, "highest_vibration_at_Γ_without_the_longitudinal_shift_in_cm⁻¹": 232, "highest_vibration_at_Γ_with_the_longitudinal_shift_in_cm⁻¹": 235}, "structure": {"cell": {"a": 9.106, "b": 4.155, "c": 10.963}, "sites": [["Sb", "4c", 0.1001, 0.25, 0.1288], ["Se", "4c", 0.3378, 0.25, 0.4639], ["I", "4c", 0.028, 0.25, 0.6877]], "relaxed_in": "PBE0", "starting_structure": "a measured one from the Crystallography Open Database"}, "notes_on_the_results": {"notes": ["Our DFT code calculated the response to a field and the vibrations at Γ by perturbation theory in PBE0, for the relaxed crystal. The force constants come from a coarser k-mesh than usual, and are corrected by the change that r²SCAN shows between the two. The field's k-mesh was a little too coarse. So the response is corrected by two thirds of the change that r²SCAN shows from that mesh to a converged one, since HSE06's electronic permittivity changed by about that share in our tests. Uncorrected, its mean is 7.91.", "Electronic permittivity ε∞, with the ions held: 5.41 along a, 11.11 along b and 7.32 along c, with a mean of 7.95. Well below the gap and above the vibrations, the mean gives a refractive index of 2.819, and the birefringence is 1.007.", "Born charges in e, as means over directions: Sb +4.01 (principal values +1.52, +3.42 and +7.07), Se −1.85 (principal values −3.67, −1.48 and −0.41), I −2.16 (principal values −3.40, −2.52 and −0.54).", "The static permittivity is too unsure to count as a result. A polar vibration, at 19i cm⁻¹, is too near zero to tell whether the crystal would distort, since for such a vibration a real frequency under 20 cm⁻¹ can't be told from an imaginary one. From the electrons and the real vibrations alone, the static permittivity would be 7.41 along a, 15.5 along b and 16.1 along c, with a mean of 13.0.", "Optical vibrations at Γ, without the longitudinal shift, run from 19i to 232 cm⁻¹, and number 33. The lowest one's kinetic energy is 57% Sb and 41% I, and the highest one's 59% Se and 41% Sb. With the field that a long polar wave brings, the highest frequency in any direction is 235 cm⁻¹."], "on_the_method": {"caveats": ["The static permittivity is too unsure to count as a result. A polar vibration, at 19i cm⁻¹, is too near zero to tell whether the crystal would distort, since for such a vibration a real frequency under 20 cm⁻¹ can't be told from an imaginary one."]}}, "run_times": {"this_calculation": ["Our DFT code, PBE0 DFPT Γ-point phonons with their ground state (12 atoms, 8 k-points): 8.3 min on 16 vCPUs (AMD EPYC).", "Our DFT code, r²SCAN DFPT Γ-point phonons with their ground state (12 atoms, 8 k-points): 34 s on 4 vCPUs (AMD EPYC).", "Our DFT code, r²SCAN DFPT Γ-point phonons with their ground state (12 atoms, 40 k-points): 34 s on 16 vCPUs (AMD EPYC).", "Our DFT code, PBE0 single point (12 atoms, 12 k-points): 21 s on 16 vCPUs (AMD EPYC).", "Our DFT code, PBE0 DFPT permittivity and Born charges with their ground state, 2 runs (12 atoms): 12 min (12 k-points) and 5.2 h (63 k-points) on 32 vCPUs (Intel Xeon).", "Our DFT code, r²SCAN DFPT permittivity and Born charges with their ground state (12 atoms, 12 k-points): 3.2 min on 4 vCPUs (AMD EPYC).", "Our DFT code, r²SCAN DFPT permittivity and Born charges with their ground state (12 atoms, 63 k-points): 4.8 min on 16 vCPUs (Intel Xeon).", "Our DFT code, r²SCAN DFPT permittivity and Born charges with their ground state (12 atoms, 40 k-points, further k-points of its own for the field's response): 30 s on 16 vCPUs (AMD EPYC).", "Together these used 177 vCPU-hours."]}}